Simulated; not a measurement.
{"formula": "La11Y5O24", "space_group": "C2", "property": "surface energy and band edges", "of": {"face": "(0 1 1)", "terminations": ["3 O, with 3 O at 0.15 Å and O at 0.29 Å beneath it as cut", "3 O, with 3 O at 0.13 Å and 6 O at 0.45 Å beneath it as cut"]}, "method": {"name": "r²SCAN on a slab, with HSE06 for the band edges that are marked so", "program": "dft", "known_error": "In our tests on ten faces, ionisation energies were on average 0.4 eV off in HSE06 and 0.8 in r²SCAN, and up to 1.1 and 1.7 too low (MgO), and seven faces' affinities 0.3 and 0.4 eV off on average, and up to 0.9 and 1.2; the surface energy is untested."}, "notes": ["The band edges are the crystal's own, and leave out the face's states in the gap, which either side may hold.", "The cut breaks 7.9 La–O (2.39 to 2.49 Å) and 3.3 Y–O (2.30 to 2.36 Å) bonds per nm², for the two new faces together.", "The slab's two sides differ, so its energy and stress are their means, and any pair of numbers is in the order of the terminations.", "The slab is bare and stoichiometric. A learned potential (PET-OMat) chose its cut and starting positions, from which r²SCAN relaxed it, with its middle held. A reconstruction may have been missed.", "The remaining notes are on the crystal's structure and ground state.", "The gap in r²SCAN is typically 20 to 30% too narrow, by our tests."], "values": {"mean_surface_energy_J_per_m2": 0.8, "ionisation_energy_eV": [5.31, 5.31], "electron_affinity_eV": [1.75, 1.75], "ionisation_energy_hse06_eV": [6.0, 5.99], "electron_affinity_hse06_eV": [1.39, 1.39], "filled_surface_states_above_valence_top_eV": 0.37, "mean_tensile_surface_stress_averaged_over_directions_N_per_m": 0.4, "outer_atoms_move_out_from_slab_middle_A": [{"O": -0.14}, {"O": -0.12}]}, "structure": {"cell": {"a": 15.718, "b": 11.13, "c": 11.132, "beta": 134.73}, "sites": [["La", "2a", 0, 0, 0], ["La", "2a", 0, 0.4984, 0], ["La", "2b", 0, 0.937, 0.5], ["La", "4c", 0.2164, 0.4661, 0.4687], ["La", "4c", 0.22, 0.9683, 0.9707], ["La", "4c", 0.2474, 0.7151, 0.7157], ["La", "4c", 0.2494, 0.2198, 0.779], ["Y", "2b", 0, 0.4321, 0.5], ["Y", "4c", 0.0005, 0.2191, 0.7487], ["Y", "4c", 0.0018, 0.7154, 0.7498], ["O", "4c", 0.0895, 0.5838, 0.4798], ["O", "4c", 0.0953, 0.8442, 0.9792], ["O", "4c", 0.0965, 0.0921, 0.7115], ["O", "4c", 0.0962, 0.3439, 0.2123], ["O", "4c", 0.1237, 0.3587, 0.7713], ["O", "4c", 0.1267, 0.0831, 0.2828], ["O", "4c", 0.1263, 0.8492, 0.4712], ["O", "4c", 0.1269, 0.5836, 0.974], ["O", "4c", 0.1284, 0.3151, 0.5094], ["O", "4c", 0.1344, 0.1244, 0.0101], ["O", "4c", 0.1348, 0.6225, 0.2612], ["O", "4c", 0.1353, 0.8141, 0.7584]], "relaxed_in": "r²SCAN", "starting_structure": "a guess, made by putting other elements into another crystal's structure, and relaxing or resizing it with learned potentials", "slab": {"atoms": 240, "thickness_A": 19.3, "surface_cell": {"a": 15.72, "b": 15.74, "gamma": 119.8}}}, "ground_state": {"method": "r²SCAN", "program": "dft", "energy_above_hull_meV_per_atom": 26, "magnetic_order": "none"}, "run_times": {"this_property": ["The learned potential PET-OMat, first guess at the structure, which DFT may not use (40 atoms): 11 s on 4 vCPUs (AMD EPYC).", "The learned potential PET-OMat, screening and relaxations of candidate slabs, 4 runs: from 62 s (at most 128 atoms, 1 face) to 6.1 min (at most 128 atoms, 12 faces) on 16 vCPUs, summing to 13 min.", "r²SCAN single point, 23 runs: from 23 s (40 atoms, 36 k-points) to 5.3 min (240 atoms, 4 k-points, cell with vacuum) on 16 vCPUs (AMD EPYC), summing to 39 min.", "r²SCAN relaxation in a fixed cell, 10 runs (4 k-points, cell with vacuum): from 44 s (80 atoms, 5 steps) to 8.1 min (240 atoms, 6 steps) on 16 vCPUs (AMD EPYC), summing to 22 min.", "r²SCAN single point with band energies, 6 runs: from 14 s (40 atoms, 16 k-points, bands at 1 k-point) to 14 min (240 atoms, 4 k-points, bands at 14 k-points, cell with vacuum) on 16 vCPUs (AMD EPYC), summing to 32 min.", "r²SCAN single point with band energies (40 atoms, 2×2×2 k-mesh, bands at 1 k-point): 24 s on 4 vCPUs (AMD EPYC).", "HSE06 single point (40 atoms, 2×2×2 k-mesh): 33 s on 32 vCPUs (AMD EPYC).", "HSE06 single point, 5 runs (cell with vacuum): from 2.6 min to 3.2 min (both of those: 80 atoms, 4 k-points) on 16 vCPUs (AMD EPYC), summing to 14 min.", "Together these used 33 vCPU-hours.", "These runs were for 5 cuts of its faces together."]}}